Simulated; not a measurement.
{"material": "amorphous Si₈₁Li₁₂B₇ oxide", "nominal_atomic_percent": {"B": 2.51, "Li": 4.31, "O": 64.09, "Si": 29.08}, "how_its_cells_were_made": "The learned potential PET-MAD-S 1.6 cooled 6 melts of about 100 atoms (starting temperature 4300 to 4500 K) at 120 K/ps, with its pressure corrected to DFT's, to 45% of their starting temperature, and then to 300 K in a few ps. VASP, in r²SCAN+rVV10 without spin, then relaxed each glass's atoms and volume at 0 K. Springs kept the hot anions from pairing. So fast a quench leaves more disorder than a real glass has, and the composition may really crystallise or unmix.", "cell": "Number 1 of 6. One cell's values scatter about the glass's.", "atoms_in_the_cell": {"B": 2, "Li": 4, "O": 63, "Si": 29}, "structure": {"method": "A learned potential's quench, last relaxed in r²SCAN+rVV10 by our DFT code.", "cubic_cell_side_angstrom": 10.985, "positions_angstrom": {"B": [[2.72, 5.78, 6.85], [10.9, 10.15, 3.55]], "Li": [[1.08, 3.52, 6.43], [1.79, 3.51, 3.39], [4.97, 7.08, 0.01], [10.61, 2.3, 9.18]], "O": [[3.65, 4.15, 3.58], [8.74, 5.37, 7.5], [8.5, 8.13, 7.72], [2.01, 8.88, 0.34], [6.34, 7.21, 6.46], [2.66, 4.71, 5.99], [8.3, 10.06, 0.61], [3.87, 2.54, 5.73], [6.02, 5.08, 7.94], [8.03, 3.2, 8.11], [9.88, 9.52, 9.52], [3.13, 0.05, 6.33], [3.26, 0.25, 1.46], [9.37, 1.6, 3.93], [6.53, 9.79, 7.07], [5.18, 2.18, 1.84], [10.51, 8.64, 1.01], [5.72, 4.63, 2.38], [2.72, 10.68, 9.57], [3.13, 6.48, 3.62], [1.79, 4.12, 0.69], [9.15, 5.36, 0.94], [7.74, 3.17, 1.43], [0.63, 10.8, 2.57], [2.81, 0.67, 3.9], [6.74, 6.66, 0.97], [2.94, 1.93, 8.16], [9.15, 3.62, 5.56], [3.51, 9.11, 4.28], [5.38, 1.1, 7.24], [8.62, 7.59, 10.57], [0.44, 9.99, 4.81], [1.08, 6.52, 1.2], [1.44, 8.37, 2.87], [1.35, 1.89, 10.28], [7.52, 0.77, 5.53], [10.7, 3.34, 7.72], [4.04, 1.76, 10.53], [3.72, 5.81, 1.22], [2.15, 8.34, 8.78], [7.53, 5.23, 9.94], [8.17, 7.35, 3.08], [10.17, 7.63, 4.89], [7.4, 0.3, 2.8], [1.5, 2.08, 2.02], [10.34, 2.99, 0.57], [9.83, 3.95, 2.99], [10.91, 8.92, 7.12], [5.42, 6.85, 3.19], [0.62, 3.01, 4.69], [7.91, 8.86, 5.18], [2.23, 6.01, 9.95], [5.84, 0.04, 0.63], [9.65, 9.62, 3.3], [5.24, 10.87, 4.9], [5.24, 4.92, 5.49], [3.89, 6.43, 7.13], [4.4, 8.58, 10.24], [6.86, 2.63, 3.8], [6.39, 9.0, 2.14], [10.81, 7.12, 9.01], [1.69, 7.76, 5.42], [1.56, 6.04, 7.49]], "Si": [[2.78, 1.27, 9.65], [3.82, 1.41, 6.9], [6.2, 0.13, 6.21], [3.91, 4.04, 5.17], [10.07, 3.04, 4.34], [2.05, 0.61, 2.49], [5.4, 5.95, 6.74], [9.23, 3.84, 1.51], [8.05, 6.2, 0.12], [1.44, 6.91, 8.84], [2.25, 5.65, 0.53], [1.02, 8.14, 1.33], [4.6, 1.03, 0.89], [6.68, 7.44, 2.42], [7.35, 8.46, 6.65], [9.33, 8.99, 10.96], [4.37, 5.59, 2.8], [7.0, 10.36, 1.54], [2.5, 7.88, 4.01], [6.36, 3.18, 2.35], [3.64, 10.61, 4.83], [8.97, 8.35, 4.08], [0.31, 8.56, 5.61], [9.3, 3.82, 7.16], [7.52, 4.74, 8.41], [0.97, 2.76, 0.64], [7.78, 1.3, 4.02], [2.96, 9.1, 9.99], [9.99, 8.38, 8.34]]}}, "density": {"method": "The volume that VASP's r²SCAN+rVV10 gave after the learned potential's quench.", "known_error": "It was 4% from the measured density (root mean square) in 45 oxide glasses and dense films.", "g_per_cm3": 2.34}, "thermal_conductivity": {"method": "Calculated by the harmonic theory of Allen and Feldman, in r²SCAN+rVV10 without spin, by our plane-wave PAW DFT code. That relaxed the cell's atoms again at its volume, to 0.003 eV/Å, and found its force constants by perturbation theory, at 500 eV and Γ. They were interpolated to 4×4×4 wavevectors, with the long-ranged forces of the Born charges. A mode's diffusivity sums its couplings to the others by the heat flux, and we gave that sum's delta function a Gaussian's standard deviation of 1.6 meV, which is four spacings of the lower half of the modes. The modes have Bose–Einstein statistics, and the structure is frozen at every temperature. Anharmonicity, the long free paths of sound waves, any electrons' heat and a film's interfaces are left out.", "known_error": "It usually reads low, and it failed its check on films. For about 55 bulk oxide glasses at room temperature, it gave a median 0.8 of the measured value, and 0.65 to 1.1 for eight in ten. About a quarter of those were measured as diffusivities, which we multiplied by our own heat capacities. For 19 oxide and nitride films the median was 0.8 too, but that range was 0.5 to 1.6, and it predicted the changes between one laboratory's films no better than assuming none. In–Zn and In–Ga–Zn oxides read 0.45 to 0.75, and no oxide of Hf or Zr could be checked. Other temperatures are nearly unchecked, and the cold values can be much lower still, as Si₃N₄'s was at 100 K.", "at_300_k_w_per_m_k": 0.957, "along_x_y_and_z_at_300_k_w_per_m_k": [1.01, 0.928, 0.931], "by_temperature_w_per_m_k": {"100 K": 0.45, "150 K": 0.64, "200 K": 0.778, "250 K": 0.88, "300 K": 0.957, "400 K": 1.06, "500 K": 1.13, "600 K": 1.17}}, "dielectric_response": {"method": "Perturbation theory in r²SCAN+rVV10 by our DFT code, on a shifted 2×2×2 mesh, with the ions' part from the harmonic modes at Γ. One soft mode can dominate that part in a cell.", "known_error": "These weren't themselves checked against measurements. In 356 oxide cells both constants were a median 2% above those of a method in VASP, whose static constant erred by about 25% against measured oxides. That one was 1.6 to 1.8 times too high for five of nine films with much La or Zr, and only 0.4 to 0.6 of the four highest measured constants, those of Nb₂O₅, SrTa₂O₆, LaLuO₃ and a bismuth borate.", "electronic_dielectric_constant": 2.26, "static_dielectric_constant": 4.56, "mean_born_charges_e": {"B": 2.26, "Li": 1.06, "O": -1.61, "Si": 3.21}}, "run_times": ["r²SCAN+rVV10 relaxation, perturbation theory with a field and Allen–Feldman sums in our DFT code (98 atoms): 357 s on 16 vCPUs (AMD EPYC)."]}